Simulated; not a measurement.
{"formula": "LaCoPO", "space_group": "P4/nmm", "property": "optical response and colour of a metal", "method": {"name": "r²SCAN", "program": "dft", "known_error": "In our tests on 21 metals, its reflectance near 633 nm missed the measured one by 4 percentage points in the median, but by 19 to 28 in copper, TiN and AuAl₂, and in an earlier test by 38 in VN."}, "notes": ["The spectrum is that of independent particles, without local fields or spin–orbit coupling. The free electrons' damping isn't calculated, but taken as 0.1 eV. The transitions between bands are smeared by 0.1 eV, and their lifetimes, which would smooth peaks and dips, are left out.", "A reflectance is a flat surface's at normal incidence, and the colour is that of its mirror reflection in daylight. They and ε are means over polarisations. The film is free-standing and has that mean ε, and the sunlight is AM1.5G. The sphere is far smaller than the wavelength, and a value for a range is a mean over photon energy.", "These are the figures of the magnetic order that is given, and can change much with that order. The plasma energy and colour can be far off if the moments are false. r²SCAN misplaces the f levels of La, so the transitions from or to them are unreliable.", "The lowest plasmon is taken as the first energy at which ε₁ rises through zero with an ε₂ under 2, or under 5 if that zero is sharp. The strongest peak of energy loss can lie far higher. Over 8 eV ε₁ often grazes zero, so the plasmon can be many eV wide, and another zero could have counted. Its energy hasn't been tested against measurement.", "The remaining notes are on the crystal's structure and ground state.", "r²SCAN can give a metal moments that are too large, or that the real one lacks, and can choose the wrong order."], "caution": "The crystal's structure or ground state is in some doubt; see the notes after the results.", "values": {"unscreened_plasma_energy_of_free_electrons_eV": 3.38, "least_unscreened_plasma_energy_over_polarisations_eV": 0.44, "polarisation_of_plasmon_and_onset": "across c", "lowest_plasmon_eV": 14.92, "interband_onset_eV": null, "reflectance_percent": {"450 nm": 28, "550 nm": 34, "633 nm": 39, "650 nm": 40}, "permittivity_at_633_nm": {"ε1": 2.2, "ε2": 9.6}, "interband_ε2": {"0.5 eV": 0.9, "0.75 eV": 0.82, "1 eV": 3.9, "1.25 eV": 6.6, "1.5 eV": 9.1, "2 eV": 8.6, "3 eV": 4.4, "5 eV": 5.6}, "colour_CIELAB": {"L*": 64, "a*": 3, "b*": 8, "C*": 8}, "sunlight_absorbed_by_an_opaque_piece_percent": 63, "daylight_through_a_10_nm_film_percent": 49, "width_of_hyperbolic_range_eV": 0.56, "absorption_of_a_small_sphere_in_water_um2_per_um3": {"400 to 700 nm": 19, "700 to 1350 nm": 7.4}, "mean_interband_ε2_from_800_to_2500_nm": 4.3}, "structure": {"origin_choice": 2, "cell": {"a": 3.942, "c": 8.415}, "sites": [["La", "2c", 0.25, 0.25, 0.3481], ["Co", "2a", 0.75, 0.25, 0], ["P", "2c", 0.25, 0.25, 0.8775], ["O", "2b", 0.75, 0.25, 0.5]], "relaxed_in": "r²SCAN", "starting_structure": "a calculated one from the Materials Project"}, "ground_state": {"method": "r²SCAN", "program": "dft", "energy_above_hull_meV_per_atom": 0, "magnetic_order": "ferromagnetic", "kind_of_order_is_decided_in_this_method": false}, "notes_on_the_results": {"notes": ["The free electrons' plasma energy is 3.38 eV (4.1 across c and 0.4 along c). The plasmon is given for light polarised across c, where the crystal conducts best. That polarisation's ε₁ first rises through zero at 1.01 eV, but with an ε₂ of 6.9 that is too damped to count as a plasmon. The lowest zero that is sharp, or has little loss, is the plasmon at 14.92 eV.", "Up to 8 eV, the mean ε₂ of the transitions between bands has local peaks of 11 at 1.8 eV, 5.8 at 5.3 eV, 6.9 at 6.4 eV and 7.0 at 7.3 eV. For light polarised across c, the ε₂ of the transitions between bands is already over 1 at 0.3 eV, the lowest energy that is looked at, so no onset is given. But it falls under 1 higher up. Counting only energies below 5 eV, it stays there longest from 0.54 eV, and that stretch ends at 0.74 eV. A clear window, in which it stays under 1 just above the plasmon, is looked for only where the plasmon lies under 5 eV.", "At 633 nm, by axis, ε is −0.09 + 11i across c and 6.7 + 7.0i along c. Depending on the polarisation, it reflects 44% across c and 30% along c, a contrast of 14 points.", "Between 0.5 and 5 eV, a small sphere of it in water absorbs with its most prominent peak at 0.90 eV, where its cross-section for each volume is 11 μm² per μm³ and ε is −3.9 + 6.0i for the polarisation that absorbs most. By 5 eV that cross-section has risen further, to 33. The sphere's plasmon needs ε₁ near −3.5 and a small ε₂.", "From 0.3 eV, the lowest energy that is looked at, to 0.86 eV the crystal is hyperbolic: ε₁ is negative for one polarisation and positive for another, and in both larger in size than ε₂. The loss matters least at 0.59 eV, where ε is −34 + 8.9i across c and 9.2 + 0.40i along c. Its upper end is set by the negative ε₁, and just beyond it ε is −5.3 + 5.6i across c.", "The remaining notes are on the crystal's structure and ground state.", "The magnetic order is undecided, since the lowest states are too close to rank with confidence."]}, "run_times": {"this_property": ["r²SCAN single point with independent-particle optics (8 atoms, 648 k-points, 74 empty bands, spin-polarised): 25 min on 4 vCPUs (AMD EPYC)."]}}